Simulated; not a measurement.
{"formula": "CuScSnSeS2", "space_group": "Cmcm", "property": "surface energy and band edges", "of": {"face": "(0 1 0)", "termination": "Sn, with 2 S at 1.29 Å beneath it as cut"}, "method": {"name": "r²SCAN on a slab, with HSE06 for the band edges that are marked so", "program": "dft", "known_error": "In our tests on ten faces, ionisation energies were on average 0.4 eV off in HSE06 and 0.8 in r²SCAN, and up to 1.1 and 1.7 too low (MgO), and seven faces' affinities 0.3 and 0.4 eV off on average, and up to 0.9 and 1.2; the surface energy is untested."}, "notes": ["The band edges are the crystal's own, and leave out the face's states in the gap.", "The cut breaks 10.4 Sn–Se (3.03 Å) bonds per nm², for the two new faces together.", "The slab is bare and stoichiometric. A learned potential (PET-OMat) chose its cut and starting positions, from which r²SCAN relaxed it, with its middle held. A reconstruction may have been missed.", "The values leave out spin–orbit coupling.", "The remaining notes are on the crystal's structure and ground state.", "r²SCAN puts Cu's and Ag's filled d levels too high, so such a compound's gap is typically 0.6 to 1.1 eV too narrow, and can close."], "caution": "Some of these results are doubtful; see the notes after them.", "structure": {"cell": {"a": 3.803, "b": 12.922, "c": 10.065}, "sites": [["Cu", "4c", 0, 0.4658, 0.25], ["Sc", "4a", 0, 0, 0], ["Sn", "4c", 0, 0.7689, 0.25], ["Se", "4c", 0, 0.086, 0.25], ["S", "8f", 0, 0.3691, 0.0615]], "relaxed_in": "r²SCAN", "starting_structure": "a calculated one from the Open Quantum Materials Database", "slab": {"atoms": 36, "thickness_A": 19.4, "surface_cell": {"a": 3.8, "b": 10.06, "gamma": 90.0}}}, "values": {"surface_energy_J_per_m2": 0.22, "ionisation_energy_eV": 4.55, "electron_affinity_eV": 3.74, "ionisation_energy_hse06_eV": 4.77, "electron_affinity_hse06_eV": 3.49, "gap_at_face_eV": 0.69, "filled_surface_states_above_valence_top_eV": 0.12, "tensile_surface_stress_averaged_over_directions_N_per_m": 0.4, "outer_atoms_move_out_from_slab_middle_A": {"Sn": -0.39}}, "ground_state": {"method": "r²SCAN", "program": "dft", "energy_above_hull_meV_per_atom": 102, "magnetic_order": "none"}, "notes_on_the_results": {"notes": ["Relaxed in a learned potential, the crystal itself gains a little by distorting, which may have lowered this surface energy by up to 0.02 J/m²."]}, "run_times": {"this_property": ["The learned potential PET-OMat, first guess at the structure, which DFT may not use (12 atoms): 11 s on 4 vCPUs (AMD EPYC).", "The learned potential PET-OMat, screening and relaxations of candidate slabs, 3 runs (at most 128 atoms): from 99 s (1 face) to 8.0 min (14 faces) on 16 vCPUs (AMD EPYC), summing to 12 min.", "r²SCAN relaxation in a fixed cell, 8 runs (cell with vacuum): from 16 s (36 atoms, 18 k-points, 6 steps) to 2.8 min (72 atoms, 6 k-points, 7 steps) on 16 vCPUs, summing to 12 min.", "r²SCAN single point, 5 runs: from 10 s (12 atoms, 162 k-points) to 26 s (24 atoms, 24 k-points, cell with vacuum) on 4 vCPUs (AMD EPYC), summing to 74 s.", "r²SCAN single point, 8 runs (cell with vacuum): from 10 s (36 atoms, 24 k-points) to 64 s (72 atoms, 12 k-points) on 16 vCPUs, summing to 5.1 min.", "r²SCAN single point with band energies, 4 runs (cell with vacuum): from 23 s (36 atoms, 24 k-points, bands at 21 k-points) to 1.9 min (72 atoms, 12 k-points, bands at 14 k-points) on 16 vCPUs, summing to 5.7 min.", "r²SCAN single point with band energies (12 atoms, 96 k-points, bands at 1 k-point): 8 s on 4 vCPUs (AMD EPYC).", "HSE06 single point with band energies (12 atoms, 96 k-points, bands at 3 k-points): 26 s on 16 vCPUs (AMD EPYC).", "HSE06 single point, 3 runs: from 29 s (12 atoms, 96 k-points) to 2.6 min (72 atoms, 4 k-points, cell with vacuum) on 16 vCPUs, summing to 4.3 min.", "Together these used 11 vCPU-hours.", "These runs were for 4 cuts of its faces together."]}}